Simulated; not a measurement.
{"material": "amorphous Nb₅₉Ti₂₄Ta₁₁Ba₆ oxide", "family": "optical oxide films and glasses", "design": {"base": "Nb", "second": "Ti", "second_percent": 24, "third": "Ta", "third_percent": 11, "fourth": "Ba", "fourth_percent": 6}, "nominal_atomic_percent": {"Ba": 1.82, "Nb": 17.93, "O": 69.6, "Ta": 3.34, "Ti": 7.29}, "method": "One cell of this glass, which learned potentials quenched from the melt and DFT then relaxed. One cell's values scatter about the glass's. Springs kept the hot anions from pairing. So fast a quench leaves more disorder than a real glass has, and the composition may really crystallise or unmix. VASP then calculated the cells in r²SCAN+rVV10 at one k-point, without spin. A cell counts as relaxed if no force is over 0.15 eV/Å. A learned potential proposes how the ions follow a strain or a field, and directions in which it slides are pinned. That can leave one cell's modulus a fifth too high. The moduli are Voigt's averages, an upper bound. Neighbours are counted within 1.32 times the cation's usual distance to its three nearest anions, and their means are over the cations. The mean bond length averages each kind of bond's median. The formation energy is from the elements' crystals and molecules, whose runs had their own cutoff and k-meshes, with no correction. The electrons' responses are plain r²SCAN's. The spectrum is of independent electrons on a finer mesh, with the empty bands raised by HSE06's shift. Tauc's line is fitted where α is 30,000 to 200,000 per cm, and no gap is given where it ends well below the cells' lowest transitions. The index is at 633 nm, from ε∞ in a finite field, with that spectrum's dispersion.", "check_against_measurements": {"summary": "Against measurements on dense films and bulk glasses of oxides and oxynitrides, this method's mean error, and its root-mean-square error in a change, were: density 1% low and 5% (45 cases); Young's modulus 18% low and 21% (29 cases); index 1% high and 3% (34 cases); dielectric constant κ 3% low and 37% (76 cases); Tauc gap 13% low and 23% (31 cases, and 1 with no value). Over amorphous materials of all sorts, they were 1% high and 2% for 50 bond lengths, and 1% high and 13% for 53 coordination numbers. No formation energy or thermal conductivity was compared.", "properties": {"density": {"bar": "met", "least_change_taken_as_resolved": "12%"}, "Young's modulus": {"bar": "missed, with an error in a change of 21% (23% among films), against a bar of 11% and 64% for predicting no change", "least_change_taken_as_resolved": "26%"}, "refractive index": {"bar": "missed, with an error in a change of 4.1% among films, against a bar of 3.5% and 19% for predicting no change", "least_change_taken_as_resolved": "7%"}, "dielectric constant κ": {"bar": "missed, with an error in a change of 37% (45% among films), against a bar of 15% and 90% for predicting no change", "least_change_taken_as_resolved": "57%"}, "Tauc gap": {"bar": "missed, with an error in a change of 23%, against a bar of 9% and 39% for predicting no change", "least_change_taken_as_resolved": "26%"}, "mean bond length": {"bar": "missed, with an error in a change of 2.7% among films, against a bar of 2% and 22% for predicting no change", "least_change_taken_as_resolved": "4%"}, "mean coordination number": {"bar": "missed, with an error in a change of 13% (15% among films), against a bar of 10% and 69% for predicting no change", "least_change_taken_as_resolved": "17%"}}}, "atoms_in_the_cell": {"Ba": 2, "Nb": 17, "O": 68, "Ta": 3, "Ti": 8}, "density_g_per_cm3": 4.579, "youngs_modulus_gpa": 65.807, "mean_coordination": 5.7, "mean_bond_length_angstrom": 2.048, "formation_energy_ev_per_atom": -3.007, "static_dielectric_constant": 24.938, "refractive_index": 2.154, "tauc_gap_ev": 4.173, "bulk_modulus_gpa": 53.897, "shear_modulus_gpa": 25.379, "electronic_dielectric_constant": 4.407, "hse06_gap_between_levels_at_gamma_ev": 4.282, "failures": [], "structure_from_the_learned_potential": {"cubic_cell_side_angstrom": 11.21, "positions_angstrom": {"Ba": [[8.837, 0.049, 4.558], [4.921, 0.932, 2.238]], "Nb": [[10.009, 5.628, 2.933], [7.055, 8.295, 2.655], [8.456, 2.945, 7.482], [6.436, 5.518, 7.449], [6.675, 9.455, 8.414], [7.052, 4.681, 3.298], [1.833, 7.594, 0.82], [4.731, 3.803, 10.85], [4.357, 10.776, 5.785], [3.663, 9.613, 10.651], [1.771, 10.914, 8.069], [0.302, 6.968, 8.994], [2.281, 2.51, 4.583], [9.681, 0.109, 8.887], [2.721, 4.558, 7.777], [5.647, 7.239, 10.552], [2.087, 4.137, 1.874]], "O": [[7.917, 6.506, 2.922], [2.147, 2.274, 2.755], [9.516, 5.524, 1.079], [1.959, 6.15, 7.953], [9.602, 0.174, 2.096], [6.658, 3.48, 10.276], [1.009, 3.464, 8.495], [2.623, 7.559, 2.565], [6.412, 3.424, 7.192], [7.181, 10.181, 2.527], [5.545, 6.031, 9.0], [3.917, 9.907, 4.161], [7.256, 0.879, 0.53], [4.358, 4.955, 6.896], [6.183, 11.089, 9.152], [0.033, 10.253, 8.406], [1.552, 7.906, 9.957], [0.007, 7.431, 1.057], [8.369, 10.22, 7.891], [3.008, 0.89, 4.969], [2.249, 5.633, 0.798], [0.442, 2.188, 5.021], [5.318, 5.492, 0.207], [0.071, 5.376, 9.843], [7.867, 8.517, 4.706], [1.762, 8.365, 4.983], [5.699, 9.487, 6.471], [1.584, 1.303, 7.35], [9.026, 4.433, 3.888], [2.737, 4.539, 3.756], [2.206, 9.463, 0.706], [4.797, 1.095, 6.928], [6.668, 3.056, 4.112], [9.985, 7.793, 9.813], [5.534, 8.034, 3.818], [3.841, 7.647, 11.177], [1.032, 3.24, 0.481], [6.443, 5.841, 5.47], [7.853, 1.89, 6.054], [10.889, 1.49, 9.811], [7.769, 6.284, 10.761], [8.068, 4.883, 8.062], [8.163, 1.685, 8.941], [1.933, 3.774, 6.222], [10.057, 1.468, 7.329], [5.849, 0.524, 4.732], [10.461, 7.098, 4.054], [4.839, 10.375, 0.473], [2.791, 11.016, 9.611], [6.141, 7.857, 1.137], [10.612, 9.794, 5.483], [0.389, 4.708, 2.746], [8.725, 8.619, 1.243], [2.925, 10.019, 6.902], [10.006, 3.854, 6.798], [3.491, 4.024, 9.484], [3.878, 3.485, 1.287], [4.824, 8.727, 9.26], [3.802, 6.791, 5.209], [4.32, 3.113, 5.055], [10.987, 7.391, 7.167], [9.387, 3.656, 10.392], [7.146, 8.484, 9.903], [7.308, 4.004, 1.607], [4.904, 1.841, 10.736], [6.909, 7.477, 7.341], [9.187, 10.684, 10.501], [5.255, 5.271, 3.256]], "Ta": [[0.023, 3.299, 10.145], [0.011, 8.133, 5.452], [5.867, 2.175, 5.743]], "Ti": [[0.194, 2.676, 6.777], [4.231, 5.105, 4.748], [6.487, 7.868, 5.512], [6.598, 1.409, 10.201], [3.372, 8.138, 4.06], [9.373, 7.289, 0.208], [7.994, 4.546, 11.158], [8.477, 10.667, 1.109]]}}, "structure_relaxed_by_dft": {"cubic_cell_side_angstrom": 11.194, "positions_angstrom": {"Ba": [[9.06, 0.169, 4.553], [4.869, 1.04, 2.234]], "Nb": [[10.019, 5.625, 2.914], [7.133, 8.343, 2.691], [8.394, 2.914, 7.505], [6.352, 5.459, 7.463], [6.613, 9.414, 8.353], [7.071, 4.683, 3.325], [1.842, 7.593, 0.827], [4.76, 3.859, 10.812], [4.305, 10.758, 5.788], [3.675, 9.634, 10.663], [1.732, 10.89, 8.075], [0.282, 6.963, 8.979], [2.24, 2.526, 4.582], [9.636, 0.075, 8.849], [2.682, 4.548, 7.779], [5.68, 7.244, 10.607], [2.087, 4.148, 1.83]], "O": [[7.922, 6.495, 2.852], [2.174, 2.308, 2.747], [9.54, 5.487, 1.058], [1.939, 6.15, 7.939], [9.681, 0.274, 2.037], [6.659, 3.478, 10.27], [1.012, 3.46, 8.472], [2.627, 7.534, 2.57], [6.356, 3.359, 7.228], [7.321, 10.223, 2.612], [5.54, 5.938, 9.06], [3.747, 9.916, 4.153], [7.243, 0.877, 0.546], [4.331, 4.938, 6.862], [6.141, 11.056, 9.149], [0.002, 10.199, 8.381], [1.539, 7.893, 9.945], [0.009, 7.41, 1.096], [8.306, 10.217, 7.84], [2.956, 0.922, 4.979], [2.238, 5.634, 0.74], [0.38, 2.194, 4.998], [5.383, 5.5, 0.303], [0.035, 5.352, 9.806], [7.717, 8.381, 4.706], [1.87, 8.048, 5.105], [5.606, 9.468, 6.436], [1.539, 1.289, 7.322], [9.04, 4.44, 3.897], [2.729, 4.634, 3.756], [2.198, 9.465, 0.714], [4.729, 1.094, 6.91], [6.661, 3.04, 4.109], [9.971, 7.808, 9.823], [5.482, 8.144, 3.632], [3.843, 7.658, 11.191], [1.039, 3.229, 0.46], [6.531, 5.739, 5.436], [7.802, 1.85, 6.054], [10.869, 1.479, 9.738], [7.778, 6.288, 10.786], [7.999, 4.847, 8.068], [8.136, 1.652, 8.949], [1.91, 3.774, 6.193], [10.001, 1.421, 7.271], [5.765, 0.508, 4.705], [10.457, 7.109, 4.028], [4.843, 10.397, 0.517], [2.776, 11.005, 9.606], [6.213, 7.951, 1.088], [10.798, 9.788, 5.402], [0.413, 4.695, 2.744], [8.751, 8.654, 1.257], [2.86, 9.995, 6.896], [9.96, 3.833, 6.877], [3.487, 4.038, 9.457], [3.885, 3.532, 1.271], [4.827, 8.721, 9.281], [4.188, 6.901, 5.233], [4.31, 3.125, 5.004], [10.913, 7.379, 7.165], [9.349, 3.616, 10.367], [7.173, 8.415, 9.782], [7.338, 3.97, 1.639], [4.893, 1.887, 10.749], [6.691, 7.437, 7.294], [9.173, 10.642, 10.474], [5.259, 5.233, 3.249]], "Ta": [[0.003, 3.289, 10.117], [0.072, 8.069, 5.447], [5.849, 2.151, 5.718]], "Ti": [[0.171, 2.647, 6.775], [4.218, 5.091, 4.729], [6.263, 7.714, 5.452], [6.562, 1.376, 10.196], [3.426, 8.128, 4.046], [9.376, 7.292, 0.227], [7.986, 4.539, 11.173], [8.518, 10.707, 1.12]]}}, "run_times": ["melt and quench on the learned potential PET-MAD-S 1.6 (with VASP's single points, to correct its pressure), 6 runs (98 to 102 atoms): 7,977 to 8,706 s each on 4 vCPUs (AMD EPYC, Intel Xeon).", "r²SCAN+rVV10 relaxation in VASP, 6 runs (98 to 102 atoms): 700 to 1,755 s each on 16 vCPUs (AMD EPYC, Intel Xeon).", "r²SCAN response to a field in VASP, 4 runs (98 to 102 atoms): 3,051 to 4,294 s each on 16 vCPUs (AMD EPYC, Intel Xeon).", "r²SCAN response to a field in VASP (again, by damped steps, as the Born charges had missed their sum rule), 3 runs (98 to 102 atoms): 3,084 to 6,692 s each on 16 vCPUs (AMD EPYC, Intel Xeon).", "r²SCAN+rVV10 force constants in VASP, 4 runs (98 to 102 atoms): 886 to 1,309 s each on 16 vCPUs (AMD EPYC, Intel Xeon).", "r²SCAN+rVV10 elastic constants in VASP, 4 runs (98 to 102 atoms): 1,253 to 4,883 s each on 16 vCPUs (AMD EPYC).", "HSE06 levels in VASP, 4 runs (98 to 102 atoms): 372 to 506 s each on 16 vCPUs (AMD EPYC, Intel Xeon).", "r²SCAN optical spectrum in VASP, 4 runs (98 to 102 atoms): 791 to 1,919 s each on 16 vCPUs (AMD EPYC, Intel Xeon).", "r²SCAN+rVV10 elastic constants in VASP, with no result, 2 runs: 1,712 to 2,892 s each on 16 vCPUs (AMD EPYC)."]}